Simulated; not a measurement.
{"material": "amorphous SiO₂/largely crystalline HfO₂ with an oxide layer of 75% Mg and 25% Sc", "family": "dipole layers between amorphous silica and largely crystalline hafnia", "design": {"dopant": "Mg", "codopant": "Sc", "share": 25}, "added_cations_1e14_per_cm2": {"Mg": 5.44, "Sc": 1.81}, "method": "Learned potentials made this structure. NEP89 quenched the two films, and PET-MAD relaxed them, and then, with every mass set to 25 u, melted the middle of the stack at 5000 K, held it at 3200 K for 4.5 ps, cooled it to 1400 K in 9 ps and then to 100 K, and relaxed it. r²SCAN at 500 eV (PAW, Γ point, dipole correction) then relaxed it for up to 12 steps, towards 0.12 eV/Å. Atoms tagged 0 stayed where the potentials put them, and those tagged 2 moved as one body. The undoped stacks' and crystalline oxides' values were calculated beforehand in the DFT code, with the same PAW files. A threshold shift is the vacuum step of a blank, which is the same stack with a layer of HfO₂, less this stack's.", "check_against_measurements": "This method missed its check: for six elements, differences between mean shifts were 0.32 V off, where 0.25 was allowed and predicting no change gives 0.44. That supports a large change's direction, and not its size. The other quantities are unchecked. Measured with Sc alone, in other stacks: −0.05 V for a whole film of its oxide, with fixed charge taken out (Adachi et al., ECS Transactions 11(4), 157, 2007).", "limits": "There is no silicon channel, gate metal or fixed charge, and the layer was put at the interface by hand. The potentials have no explicit long-range electrostatics. PET-MAD's energies favour large dipoles more than r²SCAN's do, so it probably exaggerates differences between layers. The slab's free faces can set its gap. The melt's height is fixed by an assumed volume for each oxide, which the added thickness mostly repeats.", "note": "This is one small glass. Its step scatters from glass to glass by 0.6 to 1.2 V, depending on the layer, so only the mean of many is a prediction. A state's shares are as the DFT code divides it among the atoms, and another division would give other shares.", "zero_of_the_shifts": "The blank only adds HfO₂ to HfO₂, which should shift nothing, yet its vacuum step lies 0.26 ± 0.05 V from that of the stack with no layer, for an unknown cause. So the zero of these shifts is unsure by about that much, and those from the blank were mostly more negative than the measured ones.", "threshold_shift_of_all_cells_V": {"mean": -0.385, "standard_error": 0.079, "cells": 128, "mean_from_the_stack_with_no_layer": -0.121}, "r2SCAN": {"vacuum_step_hafnia_less_silica_eV": -0.335, "slab_gap_eV": 3.733, "highest_filled_state_shares": {"Si": 0.0, "O": 0.92, "Hf": 0.08, "Mg": 0.0, "Sc": 0.0}, "lowest_empty_state_shares": {"Si": 0.08, "O": 0.39, "Hf": 0.02, "Mg": 0.02, "Sc": 0.5}, "threshold_shift_V": -1.531, "largest_force_left_eV_per_angstrom": 0.114, "dopants": {"Mg": {"effective_coordination_number": 4.71, "oxygen_bond_angstrom": 2.043, "share_of_its_oxygens_on_Si": 0.44, "share_of_its_oxygens_on_Hf": 0.76}, "Sc": {"effective_coordination_number": 4.83, "oxygen_bond_angstrom": 2.058, "share_of_its_oxygens_on_Si": 0.82, "share_of_its_oxygens_on_Hf": 0.18}}, "Si_O_Si_bridges": 39, "oxygens_on_one_Si": 18, "O_O_bonds": 0}, "structure_from_the_learned_potentials": {"cell_angstrom": [10.5, 10.5, 28.0], "elements": "Si O O O O Si O Si O O O O O O O O Si O O O O Si Si O Si Si Si Si O O O O O O O O O Si O O O Si Si O O O Si O Si Si Si Si O O Si O O O O O O O Si Si O O Si Si O Si O O O O O O O Hf O O O O O O Hf Hf Hf Hf Hf Hf Hf O O Hf Hf Hf Hf Hf Hf Hf Hf Hf Hf O O O O O Hf O O O Hf O O Hf O O O O O O O O O O O O O Hf O O Hf O O O O O Hf O O O O O O Mg Mg O Mg Sc O O Mg O O O Sc Mg O O Mg", "tags": "00000110011001011111111110001000100000011011111001110100100101001111111022111212111212111222212111111221221221112122111222122212221122221112211211111111111111111", "positions_angstrom": [[9.438, 1.567, 7.27], [3.667, 6.087, 7.429], [10.252, 8.343, 5.649], [7.912, 2.169, 7.423], [0.241, 3.894, 8.551], [1.969, 0.514, 13.753], [5.535, 9.209, 14.975], [0.986, 3.529, 7.178], [6.335, 0.138, 7.184], [5.146, 5.366, 12.028], [4.22, 0.154, 10.623], [3.45, 8.221, 8.952], [4.907, 9.695, 5.292], [6.728, 10.305, 10.768], [9.073, 8.654, 8.149], [9.167, 3.456, 10.252], [9.513, 6.613, 14.132], [5.578, 2.063, 11.804], [3.311, 6.664, 11.41], [2.38, 0.998, 12.242], [2.11, 9.027, 11.704], [4.982, 6.701, 11.069], [5.287, 0.228, 15.568], [1.706, 7.865, 15.612], [10.154, 2.035, 10.186], [6.342, 1.71, 7.539], [2.511, 9.424, 8.362], [1.383, 8.343, 5.853], [5.152, 1.292, 14.348], [2.467, 2.821, 7.3], [5.47, 8.047, 7.233], [5.261, 2.635, 6.723], [7.573, 1.36, 13.249], [9.355, 0.16, 6.489], [1.267, 4.969, 6.503], [10.402, 2.577, 6.414], [9.43, 6.233, 8.889], [3.481, 10.419, 5.704], [10.253, 1.352, 8.664], [1.948, 10.342, 9.569], [5.273, 6.507, 9.495], [2.72, 5.62, 6.183], [3.644, 5.564, 12.674], [9.752, 0.952, 11.322], [5.893, 1.737, 9.141], [8.076, 9.033, 12.66], [1.118, 3.812, 11.799], [7.583, 8.795, 5.904], [6.082, 9.27, 6.369], [5.621, 0.99, 10.574], [2.685, 10.394, 11.057], [9.155, 7.753, 9.451], [2.229, 6.995, 5.419], [2.951, 9.831, 14.222], [9.071, 9.065, 6.56], [2.196, 9.582, 5.134], [1.131, 2.687, 10.629], [1.453, 8.596, 7.459], [3.56, 4.339, 5.516], [0.434, 10.373, 13.636], [3.37, 10.364, 7.344], [10.349, 8.217, 10.435], [4.518, 7.212, 8.242], [3.714, 2.834, 6.203], [7.778, 7.913, 10.266], [7.806, 5.65, 16.569], [6.171, 2.128, 13.343], [9.964, 4.79, 9.625], [0.505, 5.187, 10.914], [7.075, 8.855, 11.407], [6.42, 3.578, 14.017], [3.457, 1.497, 5.273], [0.286, 9.79, 20.84], [3.79, 2.016, 21.048], [9.132, 3.685, 19.031], [2.501, 4.419, 12.483], [5.432, 0.514, 18.875], [7.289, 0.544, 22.428], [5.665, 3.311, 19.252], [7.284, 9.79, 20.841], [0.135, 1.077, 17.114], [5.324, 5.436, 17.951], [1.027, 3.558, 16.842], [5.536, 6.951, 22.859], [7.249, 4.565, 18.512], [3.788, 0.542, 22.427], [8.625, 1.479, 16.589], [7.102, 9.857, 18.747], [1.71, 7.381, 17.587], [2.037, 8.381, 21.324], [9.037, 3.134, 21.344], [9.035, 4.508, 22.813], [2.038, 1.694, 22.864], [7.944, 4.442, 15.018], [5.537, 8.381, 21.324], [0.058, 10.215, 18.694], [3.586, 8.183, 15.065], [2.148, 1.849, 16.982], [8.801, 7.33, 17.462], [3.868, 4.328, 18.704], [3.836, 9.788, 18.617], [7.286, 5.8, 22.438], [3.786, 5.801, 22.438], [7.189, 8.575, 17.148], [9.036, 6.95, 22.859], [5.535, 9.755, 22.791], [9.134, 7.816, 15.217], [2.035, 4.508, 22.813], [5.538, 3.132, 21.345], [7.31, 3.116, 16.944], [3.634, 6.403, 14.039], [10.496, 6.247, 17.915], [0.286, 5.8, 22.437], [3.842, 8.059, 17.119], [3.785, 4.54, 20.859], [0.288, 0.544, 22.427], [8.992, 8.724, 19.205], [6.581, 0.656, 16.507], [5.464, 8.514, 19.231], [0.286, 4.542, 20.857], [5.536, 4.509, 22.812], [7.287, 4.542, 20.858], [2.078, 8.535, 19.17], [0.287, 2.019, 21.048], [9.04, 9.753, 22.792], [2.036, 6.95, 22.857], [1.875, 1.703, 14.888], [3.787, 7.264, 21.042], [0.286, 7.264, 21.04], [9.037, 8.379, 21.324], [2.026, 3.211, 19.24], [8.903, 0.067, 15.207], [2.039, 3.133, 21.344], [9.038, 1.693, 22.866], [7.286, 7.263, 21.041], [7.289, 2.018, 21.049], [8.642, 0.666, 18.502], [3.992, 0.265, 16.598], [0.487, 4.401, 18.613], [5.54, 1.693, 22.866], [2.038, 9.755, 22.792], [3.849, 2.911, 17.272], [7.696, 6.453, 18.821], [3.782, 9.789, 20.839], [8.095, 5.966, 13.661], [9.993, 9.499, 11.988], [0.042, 9.246, 15.335], [0.076, 8.811, 17.295], [0.555, 3.654, 14.942], [9.444, 1.469, 13.466], [5.688, 8.006, 11.701], [2.129, 0.458, 18.5], [5.758, 7.257, 17.79], [0.036, 7.302, 13.045], [9.229, 2.793, 15.097], [0.232, 3.25, 13.002], [1.267, 7.285, 11.508], [7.611, 9.105, 14.704], [2.395, 5.656, 18.323], [10.109, 5.336, 14.932], [5.625, 2.078, 17.665]]}, "structure_after_r2SCAN": {"cell_angstrom": [10.5, 10.5, 28.0], "elements": "Si O O O O Si O Si O O O O O O O O Si O O O O Si Si O Si Si Si Si O O O O O O O O O Si O O O Si Si O O O Si O Si Si Si Si O O Si O O O O O O O Si Si O O Si Si O Si O O O O O O O Hf O O O O O O Hf Hf Hf Hf Hf Hf Hf O O Hf Hf Hf Hf Hf Hf Hf Hf Hf Hf O O O O O Hf O O O Hf O O Hf O O O O O O O O O O O O O Hf O O Hf O O O O O Hf O O O O O O Mg Mg O Mg Sc O O Mg O O O Sc Mg O O Mg", "tags": "00000110011001011111111110001000100000011011111001110100100101001111111022111212111212111222212111111221221221112122111222122212221122221112211211111111111111111", "positions_angstrom": [[9.438, 1.567, 7.27], [3.667, 6.087, 7.429], [10.252, 8.343, 5.649], [7.912, 2.169, 7.423], [0.241, 3.894, 8.551], [2.013, 0.581, 13.658], [5.527, 9.263, 14.758], [0.986, 3.529, 7.178], [6.335, 0.138, 7.184], [5.248, 5.347, 11.924], [4.268, 0.133, 10.526], [3.45, 8.221, 8.952], [4.907, 9.695, 5.292], [6.765, 10.31, 10.702], [9.073, 8.654, 8.149], [9.193, 3.47, 10.262], [9.534, 6.678, 13.905], [5.583, 2.101, 11.693], [3.386, 6.612, 11.311], [2.447, 1.029, 12.146], [2.273, 8.994, 11.67], [5.063, 6.702, 11.013], [5.283, 0.272, 15.361], [1.746, 7.833, 15.327], [10.178, 2.049, 10.166], [6.342, 1.71, 7.539], [2.511, 9.424, 8.362], [1.383, 8.343, 5.853], [5.114, 1.374, 14.188], [2.467, 2.821, 7.3], [5.47, 8.047, 7.233], [5.261, 2.635, 6.723], [7.569, 1.408, 13.166], [9.355, 0.16, 6.489], [1.267, 4.969, 6.503], [10.402, 2.577, 6.414], [9.43, 6.233, 8.889], [3.481, 10.419, 5.704], [10.253, 1.352, 8.664], [1.95, 10.339, 9.563], [5.35, 6.517, 9.439], [2.72, 5.62, 6.183], [3.738, 5.494, 12.558], [9.775, 0.946, 11.272], [5.899, 1.76, 9.112], [8.098, 9.097, 12.64], [1.203, 3.786, 11.684], [7.583, 8.795, 5.904], [6.082, 9.27, 6.369], [5.65, 0.985, 10.52], [2.752, 10.391, 11.013], [9.206, 7.758, 9.444], [2.229, 6.995, 5.419], [2.992, 9.918, 14.162], [9.071, 9.065, 6.56], [2.196, 9.582, 5.134], [1.189, 2.666, 10.515], [1.453, 8.596, 7.459], [3.56, 4.339, 5.516], [0.505, 10.406, 13.488], [3.37, 10.364, 7.344], [10.458, 8.246, 10.329], [4.518, 7.212, 8.242], [3.714, 2.834, 6.203], [7.856, 7.918, 10.296], [7.92, 5.661, 16.309], [6.175, 2.185, 13.224], [9.974, 4.798, 9.622], [0.583, 5.19, 10.853], [7.112, 8.883, 11.391], [6.405, 3.652, 13.85], [3.457, 1.497, 5.273], [0.343, 9.822, 20.554], [3.847, 2.048, 20.762], [9.177, 3.743, 18.731], [2.615, 4.339, 12.342], [5.5, 0.56, 18.634], [7.346, 0.576, 22.143], [5.705, 3.37, 18.975], [7.341, 9.822, 20.556], [0.168, 1.256, 17.008], [5.364, 5.477, 17.618], [1.082, 3.693, 16.604], [5.593, 6.983, 22.574], [7.287, 4.61, 18.246], [3.845, 0.575, 22.142], [8.673, 1.573, 16.431], [7.14, 9.895, 18.478], [1.766, 7.427, 17.331], [2.094, 8.414, 21.039], [9.094, 3.167, 21.058], [9.092, 4.541, 22.528], [2.095, 1.726, 22.578], [7.998, 4.485, 14.756], [5.594, 8.413, 21.038], [0.123, 10.279, 18.455], [3.622, 8.184, 14.827], [2.181, 1.974, 16.87], [8.863, 7.38, 17.217], [3.927, 4.408, 18.42], [3.883, 9.844, 18.371], [7.343, 5.833, 22.153], [3.843, 5.833, 22.153], [7.256, 8.64, 16.822], [9.093, 6.982, 22.574], [5.592, 9.787, 22.506], [9.181, 7.84, 15.038], [2.092, 4.541, 22.527], [5.595, 3.165, 21.059], [7.318, 3.151, 16.71], [3.705, 6.335, 13.913], [10.542, 6.318, 17.658], [0.343, 5.832, 22.152], [3.876, 8.105, 16.848], [3.842, 4.573, 20.574], [0.345, 0.576, 22.142], [9.045, 8.743, 18.915], [6.629, 0.678, 16.244], [5.519, 8.549, 18.936], [0.343, 4.574, 20.572], [5.594, 4.541, 22.527], [7.344, 4.575, 20.572], [2.139, 8.576, 18.905], [0.344, 2.051, 20.763], [9.097, 9.786, 22.507], [2.093, 6.982, 22.572], [1.891, 1.782, 14.758], [3.844, 7.296, 20.757], [0.343, 7.296, 20.755], [9.094, 8.412, 21.039], [2.08, 3.224, 18.926], [9.017, 0.132, 15.08], [2.096, 3.165, 21.059], [9.095, 1.725, 22.58], [7.344, 7.296, 20.756], [7.346, 2.051, 20.764], [8.668, 0.699, 18.297], [4.046, 0.356, 16.445], [0.535, 4.483, 18.359], [5.597, 1.725, 22.581], [2.095, 9.788, 22.507], [3.906, 3.011, 16.986], [7.645, 6.534, 18.505], [3.839, 9.821, 20.554], [8.13, 6.026, 13.402], [10.026, 9.464, 11.936], [0.12, 9.24, 15.097], [0.183, 8.907, 17.036], [0.614, 3.696, 14.74], [9.46, 1.46, 13.363], [5.721, 8.023, 11.657], [2.174, 0.509, 18.308], [5.83, 7.296, 17.5], [0.036, 7.459, 12.857], [9.28, 2.854, 14.916], [0.292, 3.221, 12.852], [1.366, 7.303, 11.406], [7.627, 9.202, 14.721], [2.428, 5.728, 18.14], [10.182, 5.382, 14.613], [5.645, 2.122, 17.396]]}, "run_times": ["melt and quench of 2 cells with the learned potential PET-MAD, 64 runs (161 atoms): 1,972 to 5,791 s each on 4 vCPUs (AMD EPYC, Intel Xeon).", "r²SCAN relaxation, 128 runs (161 atoms): 85 to 767 s each on 16 vCPUs (AMD EPYC, Intel Xeon).", "HSE06 single point, 4 runs (161 atoms): 411 to 1,130 s each on 16 vCPUs (AMD EPYC, Intel Xeon)."]}